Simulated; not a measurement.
{"formula": "RhBO3", "space_group": "R-3c", "property": "band gap", "method": {"name": "HSE06, without phonons or spin–orbit coupling, but for the values that name the coupling", "program": "dft", "known_error": "In our tests on 13 compounds of Ru, Rh or Os without moments, to which it gave under 2.3 eV, HSE06's gap was always wider than the measured one, by 0.35 eV on average."}, "notes": ["If this gap lies between the filled and the empty d levels of Rh, excitations within that shell can absorb light far below it.", "HSE06's band edges were sought on its k-mesh, at points where the ground state's bands lie at or near their edges, and where its own levels pointed to a narrower gap. So a place that symmetry doesn't fix is usually taken from those bands, and is only rough.", "Coordinates of k are in the reciprocal axes of the conventional cell."], "values": {"band_gap_eV": 3.14, "gap_type": "indirect", "valence_top_at": "near k = (0.35, 0.35, 0)", "conduction_bottom_at": "zone-boundary point k = (0, 0.5, 1)", "least_direct_gap_eV": 3.23, "least_direct_gap_at": "zone-boundary point k = (0, 0.5, 1)", "band_gap_with_spin_orbit_eV": 3.14}, "structure": {"cell": {"a": 4.651, "c": 14.433}, "sites": [["Rh", "6b", 0, 0, 0], ["B", "6a", 0, 0, 0.25], ["O", "18e", 0.295, 0, 0.25]], "relaxed_in": "r²SCAN", "starting_structure": "a calculated one from the Materials Cloud three-dimensional crystals database, as copied in the data set Massive Atomic Diversity"}, "ground_state": {"method": "r²SCAN", "program": "dft", "energy_above_hull_meV_per_atom": 0, "band_gap_eV": 1.58, "magnetic_order": "none"}, "notes_on_the_results": {"notes": ["Spin–orbit coupling doesn't change the gap in r²SCAN on this structure, and so is taken not to change HSE06's."]}, "run_times": {"this_property": ["HSE06 single point with band energies (10 atoms, 100 k-points, bands at 2 k-points): 12 s on 16 vCPUs (AMD EPYC).", "r²SCAN+SOC single point with band energies (10 atoms, 100 k-points, with a search for the band edges): 20 s on 16 vCPUs (AMD EPYC).", "Together these used 8.5 vCPU-minutes.", "Of these, the runs added for a study of the band edges with spin–orbit coupling used 5.3 vCPU-minutes."]}}